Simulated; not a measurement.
{"formula": "PuBr3", "space_group": "C2/m", "property": "one free layer's structure and bands, and the energy to peel it off the crystal", "method": {"name": "r²SCAN+rVV10, with HSE06 for the gap that is marked so", "program": "dft", "known_error": "Layers with moments or a Hubbard U are all but untested against measurement, and in our tests of r²SCAN+rVV10 on others its exfoliation energies lay within the wide scatter of measurements for three crystals and 35% under the one measurement for a fourth, the gaps of 11 monolayers were on average a fifth narrower than tunnelling spectra give on a substrate (which itself narrows them), and the ionisation energies of three dichalcogenides were within 0.15 eV of the usual values on a substrate, so that with the narrow gaps their affinities came out 0.4 to 0.6 eV too large, while wide-gap BN's ionisation energy was 1.5 eV too small. Those tests were all without HSE06."}, "notes": ["The f electrons may fill other orbitals in each run in HSE06 or with spin–orbit coupling, which isn't checked, so those gaps are less sure.", "The layer's other figures leave out spin–orbit coupling.", "The free layer keeps the order of spins that it has within the crystal, and no other was tried.", "The shortest contact between the crystal's layers is Br–Br.", "The layer was relaxed with about 14 Å of vacuum between its images, keeping its symmetry, and wasn't tested for distortions or unstable vibrations. Its cell is converged to about 0.3% by its stress, with any steps made between relaxations in fixed cells.", "The space group and the ground state are the bulk crystal's, as are the sizes of the errors in the later notes, though their warnings about the method hold for the layer too.", "The remaining notes are on the crystal's structure and ground state.", "A partly filled 5f shell has several states in r²SCAN, and a calculation can end in one that is up to 0.1 eV per atom above the lowest, with another gap and another ranking of the magnetic orders.", "r²SCAN puts the filled 5f levels of plutonium too high and the empty ones too low, so the real gap may be much wider than r²SCAN's, as it was by 1.5 to 2 eV in our tests of three dioxides.", "r²SCAN+rVV10 can choose the wrong magnetic order, or give one to a crystal that really has none."], "caution": "Some of these results are doubtful; see the notes after them.", "structure": {"free_layer": {"layer_group_in_its_standard_setting": "p2_1/m11", "cell": {"a": 4.054, "b": 9.147, "gamma": 90.0}, "columns": ["element", "x", "y", "height_Å", "moment_within_its_sphere_μB"], "atoms": [["Pu", 0.25, 0.7518, -0.159, 4.8], ["Pu", 0.75, 0.2482, 0.159, 4.8], ["Br", 0.75, 0.7471, -2.205, -0.04], ["Br", 0.25, 0.4314, -1.332, -0.03], ["Br", 0.25, 0.0667, -1.325, -0.04], ["Br", 0.75, 0.9334, 1.325, -0.04], ["Br", 0.75, 0.5686, 1.332, -0.03], ["Br", 0.25, 0.2529, 2.205, -0.04]], "relaxed_in": "r²SCAN+rVV10"}, "bulk_crystal": {"cell": {"a": 12.681, "b": 4.083, "c": 9.132, "beta": 90.47}, "sites": [["Pu", "4i", 0.2405, 0, 0.2483], ["Br", "4i", 0.1454, 0, 0.5661], ["Br", "4i", 0.1461, 0, 0.9335], ["Br", "4i", 0.4211, 0, 0.7497]], "relaxed_in": "r²SCAN+rVV10", "starting_structure": "a calculated one from the Materials Project"}}, "values": {"exfoliation_energy_meV_per_Å2": 15.3, "exfoliation_energy_meV_per_atom": 72, "layer_band_gap_eV": 0.65, "layer_gap_is_direct": true, "layer_valence_top_at": "Γ", "layer_conduction_bottom_at": "Γ", "layer_band_gap_hse06_eV": 2.9, "layer_band_gap_with_spin_orbit_eV": 0.62, "layer_ionisation_energy_eV": 6.01, "layer_electron_affinity_eV": 5.36, "layer_magnetic_order": "ferromagnetic", "layer_net_moment_μB_per_formula_unit": 5.0, "layer_thickness_between_outermost_nuclei_Å": 4.41, "layer_strain_when_freed_percent": {"least": -0.7, "greatest": 0.2}, "layer_spacing_in_the_crystal_Å": 6.34, "shortest_contact_between_layers_Å": 3.87}, "ground_state": {"method": "r²SCAN+rVV10", "program": "dft", "energy_above_hull_meV_per_atom": 0, "magnetic_order": "ferromagnetic", "kind_of_order_is_decided_in_this_method": false}, "notes_on_the_results": {"notes": ["Where the edges lie is less sure than the gap, since other valleys may come close.", "In HSE06, by the DFT code, at the same positions and without spin–orbit coupling, the layer's gap is 2.90 eV. The crystal's gap in HSE06 is 2.84 eV.", "In the DFT code's r²SCAN+rVV10, the layer's gap is 0.62 eV with spin–orbit coupling and 0.65 eV without. The gaps alone don't show whether it has inverted the bands. The run with the coupling was started with the spins along the layer's normal.", "The layer keeps about the crystal's gap, which suggests that its f electrons fill the same orbitals. If they don't, the exfoliation energy may be far off.", "The remaining notes are on the crystal's structure and ground state.", "The ground state's moments on plutonium are the spins alone, without the orbital moments that spin–orbit coupling brings. The real moments on plutonium, and their order, may be quite different, or they may vanish.", "The magnetic order is undecided, since the lowest states are too close to rank with confidence.", "The gap depends on the order: in r²SCAN+rVV10 and on the same k-points, another state, with opposed spins and no net moment, has a gap that is 0.05 eV wider."]}, "run_times": {"this_property": ["r²SCAN+rVV10 single point, 15 runs (8 atoms, spin-polarised): from 76 s (32 k-points, cell with vacuum) to 5.5 min (192 k-points) on 16 vCPUs (AMD EPYC), summing to 32 min.", "r²SCAN+rVV10 relaxation in a fixed cell, 4 runs (8 atoms, 32 k-points, spin-polarised, cell with vacuum, 4 steps): 99 s to 2.6 min each on 16 vCPUs (AMD EPYC), summing to 8.1 min.", "r²SCAN+rVV10 single point with band energies, 5 runs (8 atoms, spin-polarised, cell with vacuum): from 64 s (32 k-points, bands at 5 k-points) to 1.9 min (32 k-points, bands at 70 k-points) on 16 vCPUs (AMD EPYC), summing to 7.0 min.", "HSE06 single point with band energies, 2 runs (8 atoms, 15 k-points, bands at 1 k-point, spin-polarised, cell with vacuum): 4.3 to 6.7 min each on 32 vCPUs (AMD EPYC).", "HSE06 single point with band energies, 2 runs (8 atoms, 30 k-points, bands at 4 k-points, spin-polarised): 2.8 to 4.7 min each on 16 vCPUs (AMD EPYC).", "PBEsol+U single point, 4 runs (8 atoms, spin-polarised): from 5 s (12 k-points) to 74 s (6 k-points, cell with vacuum) on 4 vCPUs (AMD EPYC), summing to 1.8 min.", "PBEsol+U search for the lowest filling of the orbitals, 2 runs (8 atoms, spin-polarised, light settings): 84 s (12 k-points) and 2.9 min (6 k-points, cell with vacuum) on 4 vCPUs (AMD EPYC).", "r²SCAN+rVV10+SOC single point with band energies, 2 runs (8 atoms, 16 k-points, cell with vacuum): 4.5 min (bands at 14 k-points) and 5.2 min (with a search for the band edges over many further k-points) on 16 vCPUs (AMD EPYC).", "Together these used 23 vCPU-hours."]}}